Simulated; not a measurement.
{"formula": "HgGa2Te4", "space_group": "I-4", "property": "Pockels effect", "method": {"name": "r²SCAN perturbation theory for χ⁽²⁾, the Raman tensors and the Born charges, and r²SCAN+rVV10 finite displacements for the vibrations at Γ, in a clamped cell at 0 K and at low optical frequency", "program": "The DFT code, with our own scripts for combining those by Veithen, Gonze and Ghosez's formula", "known_error": "In our tests on three crystals whose gaps in r²SCAN are under 1.5 eV, CdSe's r was 0.9 times the measured one, GaAs's 1.4 times, and CuCl's had the wrong sign."}, "notes": ["r is in Voigt's notation, with x, y and z along a, b and c. Symmetry gives the entries that aren't listed, and all change sign in the inverted crystal.", "Each largest value is over all polarisations of the light and directions of the field. The field's sense, which isn't given, is the one that makes r positive, and its parts' signs follow that.", "A field E changes the refractive index n by −n³rE/2.", "The tests that give the known error had no compound of Hg.", "The values leave out spin–orbit coupling.", "The remaining notes are on the crystal's structure and ground state.", "Without spin–orbit coupling, a narrow gap in r²SCAN+rVV10 of a compound of Sb, Te, Hg or Tl can be too wide as well as too narrow.", "With spin–orbit coupling a gap in r²SCAN+rVV10 is usually too narrow, so it needn't be nearer the real one than the gap without."], "structure": {"cell": {"a": 6.147, "c": 11.787}, "sites": [["Hg", "2a", 0, 0, 0], ["Ga", "2b", 0, 0, 0.5], ["Ga", "2c", 0, 0.5, 0.25], ["Te", "8g", 0.2223, 0.2491, 0.6392]], "relaxed_in": "r²SCAN+rVV10", "starting_structure": "a calculated one from the Materials Project"}, "values": {"largest_r_pm_per_V": 7.95, "largest_n3r_pm_per_V": 252, "largest_n3r_over_the_permittivity_along_the_field_pm_per_V": 18.2, "of_the_largest_r": {"light_polarised": "at θ = 51° from z and φ = −39° from x", "field": "at θ = 63° from z and φ = −40° from x", "electrons_part_pm_per_V": 6.49, "ions_part_pm_per_V": 1.46, "clamped_permittivity_along_the_field": 13.9, "vibrations_that_give_most": [{"frequency_cm-1": 42, "part_pm_per_V": 1.54, "kinetic_energy": "46% on Hg and 45% on Te"}, {"frequency_cm-1": 194, "part_pm_per_V": -0.35, "kinetic_energy": "65% on Ga and 35% on Te"}]}, "r_pm_per_V": {"r41": -7.09, "r63": -5.89, "r51": 1.4, "r13": 1.18}, "electrons_parts_pm_per_V": {"r41": -5.55, "r63": -5.43, "r51": 1.25, "r13": 1.22}, "ions_parts_pm_per_V": {"r41": -1.54, "r63": -0.46, "r51": 0.15, "r13": -0.04}, "refractive_indices_for_light_polarised": {"across c": 3.18, "along c": 3.144}}, "ground_state": {"method": "r²SCAN+rVV10", "program": "dft", "energy_above_hull_meV_per_atom": 0, "magnetic_order": "none"}, "notes_on_the_results": {"notes": ["The electrons' response keeps r²SCAN's own gap, which is about 1.2 eV on its k-mesh, though a mesh can miss the band edges. The cell is clamped, as above its acoustic resonances, so the part that a piezoelectric strain adds is left out.", "The product n³r is largest for about the same light and field as r.", "The ratio of n³r to the clamped permittivity along the field is largest for about the same light and field as r."]}, "run_times": {"this_property": ["r²SCAN DFPT Raman tensors and χ⁽²⁾ with their ground state (7 atoms, 4×4×4 k-mesh, 9×9×9 k-mesh for the density and further k-points of its own for the field's response): 17 min on 16 vCPUs (Intel Xeon).", "r²SCAN+rVV10 finite-difference Γ-point phonons with their ground state (7 atoms, 5×5×5 k-mesh): 6 s on one H100 GPU.", "r²SCAN DFPT permittivity and Born charges with their ground state (7 atoms, 5×5×5 k-mesh, 7×7×7 k-mesh for the density and further k-points of its own for the field's response): 52 s on 16 vCPUs (AMD EPYC).", "Together these used 4.7 vCPU-hours and 6 s of an H100."]}}